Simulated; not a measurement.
{"formula": "MgZnSe2", "space_group": "Pmn2_1", "property": "surface energy and band edges", "of": {"face": "(1 1 0)", "termination": "MgZnSe2, with MgZnSe2 at 1.18 Å beneath it as cut"}, "method": {"name": "r²SCAN+rVV10 on a slab, with HSE06 for the band edges that are marked so", "program": "dft", "known_error": "In our tests on ten faces, ionisation energies were on average 0.4 eV off in HSE06 and 0.8 in r²SCAN, and up to 1.1 and 1.7 too low (MgO), and seven faces' affinities 0.3 and 0.4 eV off on average, and up to 0.9 and 1.2; the surface energy is untested."}, "notes": ["The cut breaks 3.7 Mg–Se (2.54 Å) and 3.7 Zn–Se (2.47 Å) bonds per nm², for the two new faces together.", "The slab is bare and stoichiometric. A learned potential (PET-OMat) chose its cut and starting positions, from which r²SCAN+rVV10 relaxed it, with its middle held. A reconstruction may have been missed.", "The remaining notes are on the crystal's structure and ground state.", "The gap in r²SCAN+rVV10 is typically 20 to 30% too narrow, by our tests."], "structure": {"cell": {"a": 4.079, "b": 7.131, "c": 6.657}, "sites": [["Mg", "2a", 0, 0.0864, 0], ["Zn", "2a", 0, 0.4209, 0.499], ["Se", "2a", 0, 0.0958, 0.6168], ["Se", "2a", 0, 0.4262, 0.129]], "relaxed_in": "r²SCAN+rVV10", "starting_structure": "a calculated one from the Alexandria database", "slab": {"atoms": 40, "thickness_A": 17.7, "surface_cell": {"a": 6.66, "b": 8.22, "gamma": 90.0}}}, "values": {"surface_energy_J_per_m2": 0.53, "ionisation_energy_eV": 6.25, "electron_affinity_eV": 3.75, "ionisation_energy_hse06_eV": 6.58, "electron_affinity_hse06_eV": 3.57, "gap_at_face_eV": 2.5, "tensile_surface_stress_averaged_over_directions_N_per_m": 0.1, "outer_atoms_move_out_from_slab_middle_A": {"Se": {"least": 0.06, "greatest": 0.27}, "Mg": -0.41, "Zn": -0.68}}, "ground_state": {"method": "r²SCAN+rVV10", "program": "dft", "energy_above_hull_meV_per_atom": 27, "magnetic_order": "none"}, "run_times": {"this_property": ["The learned potential PET-OMat, first guess at the structure, which DFT may not use (8 atoms): 12 s on 4 vCPUs (Intel Xeon).", "The learned potential PET-OMat, screening and relaxations of candidate slabs, 3 runs (at most 128 atoms): from 31 s (1 face) to 2.6 min (13 faces) on 16 vCPUs, summing to 4.1 min.", "r²SCAN+rVV10 relaxation in a fixed cell, 6 runs (cell with vacuum): from 16 s (16 atoms, 12 k-points, 4 steps) to 34 s (40 atoms, 9 k-points, 4 steps) on 16 vCPUs (AMD EPYC), summing to 2.5 min.", "r²SCAN+rVV10 single point, 6 runs (cell with vacuum): from 19 s (24 atoms, 20 k-points) to 32 s (40 atoms, 12 k-points) on 16 vCPUs (AMD EPYC), summing to 2.5 min.", "r²SCAN+rVV10 single point, 7 runs: from 13 s (8 atoms, 80 k-points) to 36 s (16 atoms, 20 k-points, cell with vacuum) on 4 vCPUs (AMD EPYC), summing to 2.4 min.", "r²SCAN+rVV10 single point with band energies, 3 runs (cell with vacuum): from 41 s (24 atoms, 20 k-points, bands at 26 k-points) to 48 s (40 atoms, 12 k-points, bands at 16 k-points) on 16 vCPUs (AMD EPYC), summing to 2.3 min.", "r²SCAN+rVV10 single point with band energies, 2 runs (8 atoms, 54 k-points, bands at 1 k-point): 11 s each on 4 vCPUs (AMD EPYC).", "HSE06 single point (8 atoms, 54 k-points): 14 s on 16 vCPUs (AMD EPYC).", "HSE06 single point, 3 runs (cell with vacuum): from 94 s (16 atoms, 6 k-points) to 5.4 min (24 atoms, 4 k-points) on 16 vCPUs (AMD EPYC), summing to 11 min.", "Together these used 6.3 vCPU-hours.", "These runs were for 3 cuts of its faces together."]}}